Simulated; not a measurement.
{"material": "amorphous As₃₉Ge₁₈Te₂₈Se₁₅", "nominal_atomic_percent": {"As": 39.0, "Ge": 18.0, "Se": 15.0, "Te": 28.0}, "how_its_cells_were_made": "A learned potential (a NEP) cooled 6 melts of about 100 atoms (starting temperature 1200 K) at 0.7 K/ps, under 0.3 GPa, and another, PET-MAD, annealed them. VASP, in r²SCAN+rVV10 without spin, then relaxed each glass's atoms and volume at 0 K. The melts were cooled under a load, which was chosen to bring six trial glasses near their measured densities. So fast a quench leaves more disorder than a real glass has, and the composition may really crystallise or unmix.", "cell": "Number 6 of 6. One cell's values scatter about the glass's.", "atoms_in_the_cell": {"As": 40, "Ge": 18, "Se": 15, "Te": 28}, "structure": {"method": "A learned potential's quench, last relaxed in r²SCAN+rVV10 by our DFT code.", "cubic_cell_side_angstrom": 14.377, "positions_angstrom": {"As": [[5.88, 2.38, 0.77], [10.27, 9.68, 10.12], [5.8, 7.2, 12.21], [13.16, 6.81, 13.47], [13.41, 10.57, 13.95], [12.71, 12.91, 7.07], [1.38, 0.92, 5.65], [4.09, 1.21, 12.84], [13.33, 7.17, 9.76], [8.76, 0.2, 4.21], [7.9, 8.91, 10.19], [5.85, 5.85, 14.28], [6.51, 3.78, 13.14], [12.03, 0.74, 6.16], [9.36, 8.82, 13.71], [3.48, 10.27, 11.25], [11.17, 7.79, 8.76], [8.09, 7.41, 8.17], [10.72, 7.28, 3.89], [3.49, 6.82, 2.16], [13.94, 4.57, 14.22], [9.02, 13.05, 9.78], [8.26, 7.23, 12.01], [0.0, 1.53, 8.84], [10.54, 1.59, 7.99], [2.94, 7.44, 9.07], [4.34, 10.02, 0.8], [7.01, 3.05, 6.52], [8.8, 14.21, 7.59], [11.7, 6.62, 11.55], [2.55, 8.14, 5.66], [13.92, 2.33, 6.56], [11.81, 9.11, 6.81], [3.45, 5.34, 0.18], [14.36, 12.15, 12.28], [7.02, 1.34, 8.4], [10.84, 12.44, 1.44], [3.64, 3.2, 1.44], [14.0, 14.19, 13.63], [9.74, 8.93, 5.52]], "Ge": [[11.85, 3.5, 0.61], [5.81, 7.34, 7.21], [5.2, 9.53, 12.89], [3.41, 1.96, 6.81], [11.77, 14.31, 12.67], [5.76, 12.68, 11.46], [6.96, 13.21, 3.22], [13.28, 12.63, 1.0], [6.59, 10.57, 1.67], [4.65, 5.32, 3.85], [10.17, 0.39, 2.16], [11.12, 7.31, 0.39], [2.44, 12.12, 12.53], [1.63, 8.79, 11.96], [6.84, 1.81, 4.37], [10.74, 2.01, 13.39], [10.32, 5.45, 7.5], [11.81, 4.26, 10.92]], "Se": [[10.13, 10.93, 8.09], [7.12, 10.89, 12.6], [1.15, 7.19, 7.44], [9.78, 3.18, 11.55], [6.38, 6.59, 4.98], [4.53, 3.33, 11.77], [9.88, 11.19, 4.71], [7.41, 12.67, 0.94], [10.47, 12.45, 13.47], [12.32, 4.24, 8.59], [12.02, 8.5, 2.3], [2.31, 1.8, 14.37], [4.48, 5.69, 8.37], [8.91, 1.47, 0.46], [6.4, 11.04, 4.03]], "Te": [[9.89, 5.14, 1.07], [9.57, 3.14, 5.91], [13.99, 9.61, 10.47], [1.98, 6.29, 11.25], [12.33, 11.96, 4.56], [2.12, 11.25, 3.26], [2.75, 4.42, 5.59], [0.9, 13.56, 7.6], [8.09, 5.06, 9.24], [11.7, 13.96, 10.12], [3.71, 12.53, 0.4], [12.27, 1.93, 2.68], [12.6, 6.63, 5.61], [7.62, 0.24, 11.45], [0.49, 13.43, 2.94], [6.43, 11.81, 8.9], [8.05, 8.41, 1.55], [4.36, 9.51, 6.99], [0.9, 6.65, 2.7], [0.77, 10.04, 5.42], [2.21, 2.89, 9.02], [6.82, 3.96, 2.68], [5.23, 13.99, 7.53], [4.82, 0.34, 3.57], [1.27, 9.3, 0.18], [13.92, 3.17, 11.99], [2.59, 14.35, 11.08], [0.97, 4.02, 3.49]]}}, "density": {"method": "The volume that VASP's r²SCAN+rVV10 gave after the learned potential's quench.", "known_error": "It was about 4% under the measured density in 32 chalcogenide glasses and films.", "g_per_cm3": 5.06}, "thermal_conductivity": {"method": "Calculated by the harmonic theory of Allen and Feldman, in r²SCAN+rVV10 without spin, by our plane-wave PAW DFT code. That relaxed the cell's atoms again at its volume, to 0.003 eV/Å, and found its force constants by perturbation theory, at 300 eV and Γ. They were interpolated to 4×4×4 wavevectors. The long-ranged forces of the Born charges are left out in this cell, where the filled and empty levels at that k-point, which may be a defect's, lie within 0.5 eV, and the levels there are smeared by 0.05 eV. A mode's diffusivity sums its couplings to the others by the heat flux, and we gave that sum's delta function a Gaussian's standard deviation of 0.38 meV, which is four spacings of the lower half of the modes. The modes have Bose–Einstein statistics, and the structure is frozen at every temperature. Anharmonicity, the long free paths of sound waves, any electrons' heat and a film's interfaces are left out.", "known_error": "It usually reads low, and it failed its check on changes. For about 35 chalcogenide glasses and films at room temperature, it gave a median of about 0.75 of the measured value, and 0.6 to 1.15 for eight in ten. Most bulk selenides read about 0.7, as did Ge₂Sb₂Te₅, the best-measured film, while one laboratory's films and two Te-rich glasses mostly read high. It followed the changes among bulk Ge–Ga–Se glasses, but among like tellurides it did worse than assuming none. Other temperatures are unchecked, and many such glasses soften or crystallise below 600 K.", "at_300_k_w_per_m_k": 0.144, "along_x_y_and_z_at_300_k_w_per_m_k": [0.133, 0.155, 0.145], "by_temperature_w_per_m_k": {"100 K": 0.132, "150 K": 0.139, "200 K": 0.142, "250 K": 0.143, "300 K": 0.144, "400 K": 0.145, "500 K": 0.146, "600 K": 0.146}}, "run_times": ["r²SCAN+rVV10 relaxation, perturbation theory and Allen–Feldman sums in our DFT code (101 atoms): 1,462 s on 16 vCPUs (AMD EPYC)."]}